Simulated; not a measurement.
{"material": "amorphous SiO₂/largely crystalline HfO₂ with an oxide layer of 75% Lu and 25% Zr", "family": "dipole layers between amorphous silica and largely crystalline hafnia", "design": {"dopant": "Lu", "codopant": "Zr", "share": 25}, "added_cations_1e14_per_cm2": {"Lu": 5.44, "Zr": 1.81}, "method": "Learned potentials made this structure. NEP89 quenched the two films, and PET-MAD relaxed them, and then, with every mass set to 25 u, melted the middle of the stack at 5000 K, held it at 3200 K for 4.5 ps, cooled it to 1400 K in 9 ps and then to 100 K, and relaxed it. r²SCAN at 500 eV (PAW, Γ point, dipole correction) then relaxed it for up to 12 steps, towards 0.12 eV/Å. Atoms tagged 0 stayed where the potentials put them, and those tagged 2 moved as one body. The undoped stacks' and crystalline oxides' values were calculated beforehand in the DFT code, with the same PAW files. A threshold shift is the vacuum step of a blank, which is the same stack with a layer of HfO₂, less this stack's.", "check_against_measurements": "This method missed its check: for six elements, differences between mean shifts were 0.32 V off, where 0.25 was allowed and predicting no change gives 0.44. That supports a large change's direction, and not its size. The other quantities are unchecked. No measured shift was compared for Lu. No measured shift was compared for Zr.", "limits": "There is no silicon channel, gate metal or fixed charge, and the layer was put at the interface by hand. The potentials have no explicit long-range electrostatics. PET-MAD's energies favour large dipoles more than r²SCAN's do, so it probably exaggerates differences between layers. The slab's free faces can set its gap. The melt's height is fixed by an assumed volume for each oxide, which the added thickness mostly repeats.", "note": "This is one small glass. Its step scatters from glass to glass by 0.6 to 1.2 V, depending on the layer, so only the mean of many is a prediction. A state's shares are as the DFT code divides it among the atoms, and another division would give other shares.", "zero_of_the_shifts": "The blank only adds HfO₂ to HfO₂, which should shift nothing, yet its vacuum step lies 0.26 ± 0.05 V from that of the stack with no layer, for an unknown cause. So the zero of these shifts is unsure by about that much, and those from the blank were mostly more negative than the measured ones. This layer's mean shift is negative from the blank and positive from the stack with no layer, so the calculation doesn't show which way it moves a threshold.", "threshold_shift_of_all_cells_V": {"mean": -0.255, "standard_error": 0.071, "cells": 127, "mean_from_the_stack_with_no_layer": 0.009}, "r2SCAN": {"vacuum_step_hafnia_less_silica_eV": -1.638, "slab_gap_eV": 4.166, "highest_filled_state_shares": {"O": 0.89, "Si": 0.03, "Hf": 0.0, "Lu": 0.07, "Zr": 0.0}, "lowest_empty_state_shares": {"O": 0.49, "Si": 0.01, "Hf": 0.35, "Lu": 0.06, "Zr": 0.09}, "threshold_shift_V": 0.493, "largest_force_left_eV_per_angstrom": 0.421, "dopants": {"Lu": {"effective_coordination_number": 4.96, "oxygen_bond_angstrom": 2.163, "share_of_its_oxygens_on_Si": 0.48, "share_of_its_oxygens_on_Hf": 0.56}, "Zr": {"effective_coordination_number": 5.74, "oxygen_bond_angstrom": 2.114, "share_of_its_oxygens_on_Si": 0.27, "share_of_its_oxygens_on_Hf": 0.64}}, "Si_O_Si_bridges": 42, "oxygens_on_one_Si": 12, "O_O_bonds": 0}, "structure_from_the_learned_potentials": {"cell_angstrom": [10.5, 10.5, 29.0], "elements": "O O O O O O O O O Si O O Si Si O Si Si Si O O O O O O O Si O O O O O Si O O O O O O O O O O Si Si Si O Si O O O Si O O O Si Si O O Si Si Si O Si O Si Si O O Si O Si Si O Hf O O Hf Hf Hf O O Hf Hf O O O O Hf O O O O Hf Hf Hf Hf Hf O O O O Hf Hf O O O Hf O Hf O O O Hf Hf O O Hf O O Hf O Hf O O O Hf Hf O O O O O O Hf O O O O O O O O O O Lu Zr O O Lu O Lu O O Zr O O O O Lu O O Lu O O Lu", "tags": "011011101101010001010010001001110010000111001101111111010001000001001111211122121221111211221111112221122222122211212222221212211111221222121111111111111111111111111", "positions_angstrom": [[2.528, 2.356, 7.745], [2.471, 8.168, 10.847], [2.345, 0.696, 12.006], [9.384, 2.866, 5.472], [1.65, 4.924, 14.102], [2.646, 5.714, 11.843], [0.409, 6.603, 10.681], [5.701, 1.542, 8.13], [4.012, 1.685, 10.164], [2.525, 8.753, 9.332], [9.777, 0.232, 5.742], [10.332, 9.66, 10.769], [1.121, 2.605, 8.519], [8.795, 2.302, 13.762], [4.651, 5.591, 5.202], [5.046, 5.304, 8.356], [5.757, 1.38, 6.517], [9.132, 9.437, 9.765], [10.267, 6.33, 7.558], [8.558, 1.579, 12.327], [6.161, 8.542, 7.86], [0.676, 4.146, 8.362], [1.327, 0.019, 14.518], [8.3, 8.687, 6.19], [2.06, 7.514, 8.343], [2.782, 2.344, 6.126], [7.331, 4.441, 16.497], [6.246, 7.569, 5.417], [6.214, 5.723, 7.325], [8.631, 7.881, 9.952], [2.067, 10.315, 9.462], [9.278, 6.55, 10.668], [2.756, 3.814, 5.438], [6.211, 10.37, 6.043], [6.599, 2.199, 10.545], [10.495, 1.789, 7.677], [9.468, 9.701, 8.196], [2.093, 6.323, 6.033], [4.251, 1.66, 5.904], [3.996, 9.023, 8.781], [1.383, 2.2, 10.05], [5.586, 8.752, 10.725], [6.706, 8.83, 6.363], [8.045, 3.649, 6.058], [1.649, 6.979, 11.632], [6.261, 0.305, 12.247], [3.29, 5.213, 6.021], [6.417, 6.383, 14.92], [4.009, 3.816, 13.269], [4.988, 6.608, 9.336], [2.51, 1.074, 10.429], [5.304, 3.959, 9.236], [7.948, 10.479, 10.223], [8.673, 6.322, 12.117], [1.117, 7.121, 7.072], [7.391, 1.022, 11.311], [1.428, 1.684, 5.477], [7.371, 4.934, 5.23], [9.78, 4.975, 8.324], [3.077, 5.126, 13.284], [6.162, 5.963, 5.719], [6.855, 2.518, 6.082], [9.676, 9.382, 6.626], [8.59, 4.231, 7.498], [10.389, 1.69, 6.046], [5.299, 8.204, 9.193], [3.717, 4.89, 7.551], [0.492, 8.458, 6.38], [5.565, 9.348, 12.242], [9.026, 5.269, 9.709], [5.354, 2.354, 9.496], [0.932, 3.621, 14.769], [3.559, 9.046, 23.798], [3.544, 2.561, 16.852], [10.411, 2.606, 19.897], [7.702, 7.744, 18.588], [1.81, 2.645, 23.368], [1.811, 7.894, 23.365], [0.164, 6.402, 16.345], [7.062, 6.605, 23.734], [3.544, 5.394, 20.073], [3.559, 5.23, 22.267], [5.31, 7.893, 23.366], [5.135, 9.787, 18.577], [5.232, 3.003, 15.86], [8.724, 1.366, 15.145], [3.719, 0.706, 16.371], [0.064, 10.48, 22.267], [0.09, 5.312, 20.116], [4.645, 2.922, 18.614], [0.058, 3.796, 23.791], [5.309, 9.36, 21.978], [1.608, 1.468, 19.661], [5.455, 1.238, 19.564], [5.376, 4.708, 19.398], [0.248, 9.275, 18.566], [7.444, 2.511, 16.401], [7.167, 5.386, 20.132], [0.061, 6.606, 23.734], [3.561, 1.356, 23.74], [1.811, 4.109, 21.976], [7.06, 9.55, 17.92], [3.38, 9.577, 17.672], [8.812, 9.364, 21.974], [1.812, 1.383, 21.786], [8.813, 6.635, 21.78], [8.81, 2.643, 23.36], [0.061, 9.048, 23.792], [8.579, 1.706, 19.622], [7.057, 3.794, 23.787], [5.307, 1.381, 21.78], [7.061, 1.354, 23.731], [8.843, 6.513, 19.718], [1.83, 6.544, 19.638], [5.31, 6.632, 21.782], [0.054, 0.11, 20.112], [5.308, 2.644, 23.361], [8.81, 4.113, 21.973], [8.816, 1.384, 21.778], [0.06, 5.229, 22.265], [1.813, 6.631, 21.782], [7.06, 10.478, 22.265], [1.604, 0.194, 17.997], [3.56, 3.797, 23.793], [9.067, 10.13, 17.719], [7.059, 5.23, 22.265], [3.56, 10.479, 22.271], [6.533, 8.54, 16.275], [3.655, 8.412, 16.147], [0.408, 8.374, 16.692], [1.454, 5.802, 17.832], [3.498, 0.668, 20.023], [1.813, 9.358, 21.974], [8.812, 7.896, 23.362], [7.205, 0.094, 20.029], [3.56, 6.604, 23.737], [0.06, 1.355, 23.737], [5.308, 4.111, 21.971], [10.455, 7.767, 19.778], [7.061, 9.046, 23.791], [1.993, 2.865, 18.218], [5.545, 5.839, 17.875], [9.289, 5.839, 17.806], [6.655, 1.123, 17.653], [5.755, 4.405, 14.393], [7.273, 6.386, 16.827], [4.281, 9.487, 13.311], [8.947, 6.793, 15.49], [8.27, 7.56, 13.669], [3.994, 6.217, 14.107], [0.107, 3.967, 18.267], [0.162, 4.285, 16.022], [9.421, 9.305, 13.821], [4.967, 7.886, 14.769], [7.538, 3.256, 14.128], [6.372, 8.305, 13.175], [8.905, 2.625, 17.803], [2.311, 8.338, 18.897], [10.07, 10.143, 15.569], [2.182, 2.654, 15.229], [10.332, 2.897, 13.794], [0.71, 9.63, 12.604], [1.163, 7.628, 13.014], [6.895, 2.732, 19.892], [3.1, 0.844, 14.027]]}, "structure_after_r2SCAN": {"cell_angstrom": [10.5, 10.5, 29.0], "elements": "O O O O O O O O O Si O O Si Si O Si Si Si O O O O O O O Si O O O O O Si O O O O O O O O O O Si Si Si O Si O O O Si O O O Si Si O O Si Si Si O Si O Si Si O O Si O Si Si O Hf O O Hf Hf Hf O O Hf Hf O O O O Hf O O O O Hf Hf Hf Hf Hf O O O O Hf Hf O O O Hf O Hf O O O Hf Hf O O Hf O O Hf O Hf O O O Hf Hf O O O O O O Hf O O O O O O O O O O Lu Zr O O Lu O Lu O O Zr O O O O Lu O O Lu O O Lu", "tags": "011011101101010001010010001001110010000111001101111111010001000001001111211122121221111211221111112221122222122211212222221212211111221222121111111111111111111111111", "positions_angstrom": [[2.528, 2.356, 7.745], [2.384, 8.218, 10.84], [2.51, 0.553, 11.887], [9.384, 2.866, 5.472], [2.014, 4.362, 13.268], [2.988, 5.699, 11.377], [0.498, 6.476, 10.624], [5.701, 1.542, 8.13], [4.003, 1.684, 10.082], [2.513, 8.767, 9.3], [9.777, 0.232, 5.742], [10.36, 9.685, 10.805], [1.121, 2.605, 8.519], [9.095, 2.109, 13.644], [4.651, 5.591, 5.202], [5.046, 5.304, 8.356], [5.757, 1.38, 6.517], [9.192, 9.424, 9.773], [10.267, 6.33, 7.558], [8.545, 1.592, 12.213], [6.161, 8.542, 7.86], [0.676, 4.146, 8.362], [1.734, -0.26, 14.366], [8.3, 8.687, 6.19], [2.06, 7.514, 8.343], [2.782, 2.344, 6.126], [7.328, 4.119, 17.109], [6.246, 7.569, 5.417], [6.214, 5.723, 7.325], [8.753, 7.849, 9.936], [2.042, 10.321, 9.348], [9.362, 6.506, 10.646], [2.756, 3.814, 5.438], [6.211, 10.37, 6.043], [6.564, 2.142, 10.554], [10.495, 1.789, 7.677], [9.468, 9.701, 8.196], [2.093, 6.323, 6.033], [4.251, 1.66, 5.904], [4.014, 9.024, 8.85], [1.387, 2.182, 10.05], [5.751, 8.67, 10.65], [6.706, 8.83, 6.363], [8.045, 3.649, 6.058], [1.8, 6.797, 11.506], [6.314, 0.183, 12.252], [3.29, 5.213, 6.021], [6.666, 5.94, 14.737], [4.502, 3.656, 12.468], [4.965, 6.597, 9.327], [2.53, 1.046, 10.343], [5.337, 3.964, 9.235], [7.95, 10.416, 10.186], [8.77, 6.296, 12.096], [1.117, 7.121, 7.072], [7.388, 0.956, 11.262], [1.428, 1.684, 5.477], [7.371, 4.934, 5.23], [9.78, 4.975, 8.324], [3.458, 4.848, 12.677], [6.162, 5.963, 5.719], [6.855, 2.518, 6.082], [9.676, 9.382, 6.626], [8.59, 4.231, 7.498], [10.389, 1.69, 6.046], [5.318, 8.172, 9.167], [3.717, 4.89, 7.551], [0.492, 8.458, 6.38], [5.732, 9.162, 12.173], [9.026, 5.232, 9.711], [5.35, 2.36, 9.48], [1.388, 3.286, 14.285], [4.077, 8.603, 23.357], [4.03, 2.349, 16.475], [10.915, 2.237, 19.444], [8.314, 7.435, 18.18], [2.328, 2.202, 22.926], [2.328, 7.451, 22.924], [0.545, 6.14, 15.941], [7.579, 6.162, 23.293], [4.048, 5.012, 19.607], [4.077, 4.787, 21.826], [5.828, 7.45, 22.925], [5.653, 9.405, 18.212], [5.614, 2.855, 15.315], [8.908, 1.083, 14.904], [4.201, 0.479, 16.101], [0.581, 10.037, 21.826], [0.631, 4.909, 19.666], [5.186, 2.651, 18.158], [0.575, 3.353, 23.35], [5.826, 8.917, 21.537], [2.095, 1.134, 19.225], [6.008, 0.929, 19.139], [5.942, 4.542, 18.754], [0.716, 8.874, 18.249], [7.743, 2.36, 16.228], [7.666, 5.053, 19.691], [0.578, 6.163, 23.293], [4.079, 0.913, 23.299], [2.328, 3.666, 21.535], [7.532, 9.197, 17.556], [3.846, 9.351, 17.42], [9.33, 8.921, 21.533], [2.33, 0.94, 21.345], [9.331, 6.192, 21.339], [9.328, 2.2, 22.919], [0.579, 8.604, 23.35], [9.175, 1.201, 19.142], [7.575, 3.351, 23.346], [5.824, 0.938, 21.339], [7.579, 0.911, 23.29], [9.387, 6.113, 19.3], [2.366, 6.162, 19.204], [5.828, 6.189, 21.341], [0.57, -0.257, 19.736], [5.826, 2.201, 22.92], [9.327, 3.67, 21.532], [9.333, 0.941, 21.337], [0.577, 4.786, 21.824], [2.33, 6.188, 21.341], [7.578, 10.035, 21.824], [1.974, -0.136, 17.578], [4.078, 3.354, 23.352], [9.511, 9.982, 17.57], [7.577, 4.786, 21.824], [4.078, 10.036, 21.83], [7.086, 8.197, 15.855], [4.03, 8.157, 15.894], [0.602, 8.11, 16.353], [1.898, 5.547, 17.377], [3.987, 0.321, 19.449], [2.331, 8.915, 21.533], [9.329, 7.453, 22.921], [7.682, -0.338, 19.609], [4.077, 6.161, 23.296], [0.578, 0.912, 23.296], [5.825, 3.668, 21.53], [10.97, 7.373, 19.462], [7.578, 8.602, 23.35], [2.478, 2.556, 17.796], [5.824, 6.083, 17.59], [9.755, 5.432, 17.404], [7.071, 0.758, 17.202], [6.125, 4.142, 13.736], [7.656, 6.071, 16.57], [4.416, 9.124, 13.157], [9.251, 6.286, 15.165], [8.513, 7.535, 13.686], [4.259, 5.838, 13.745], [0.585, 3.626, 17.809], [0.732, 4.083, 15.521], [9.792, 9.164, 13.749], [5.237, 7.456, 14.548], [8.123, 3.302, 14.225], [6.593, 8.106, 13.038], [9.418, 2.288, 17.342], [2.747, 8.036, 18.536], [10.475, 10.099, 15.439], [2.663, 2.408, 14.83], [10.698, 2.432, 13.55], [1.045, 9.361, 12.478], [1.401, 7.268, 12.99], [7.515, 2.245, 19.466], [3.488, 0.532, 13.829]]}, "run_times": ["melt and quench of 2 cells with the learned potential PET-MAD, 64 runs (165 atoms): 2,137 to 4,841 s each on 4 vCPUs (AMD EPYC, Intel Xeon).", "r²SCAN relaxation, 127 runs (165 atoms): 140 to 736 s each on 16 vCPUs (AMD EPYC, Intel Xeon).", "HSE06 single point, 4 runs (165 atoms): 404 to 910 s each on 16 vCPUs (AMD EPYC, Intel Xeon)."]}